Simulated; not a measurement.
{"series": "HfO2 with 1 X on cation sites and 1 anion vacancy, in a cell of 32 formula units, as a (111) film at +1% strain", "what_changes": "the element X", "about": "These values are gathered from the members' own records, and the series may have further members that aren't given here. A pair of members is compared in the methods that have both. The methods disagree on it if two put it in opposite orders, each by more than any stated margin, and it's otherwise too close to tell if one is within that margin. Signs are counted likewise. A percentage is null where the mean size is within the margin. Agreement between methods doesn't show that they're right.", "quantities": [{"quantity": "the monoclinic (P2₁/c) phase's energy over that of the polar phase in the film's named orientation, in meV per formula unit"}, {"quantity": "the tetragonal (P4₂/nmc) phase's energy over that of the polar phase in the film's named orientation, in meV per formula unit"}, {"quantity": "the best-oriented polar phase's energy over that of the polar phase in the film's named orientation, in meV per formula unit"}, {"quantity": "the polar phase's gap, in eV", "methods_and_checks": ["DFT, from structures that the learned potential PET-MAD proposed. Each semilocal functional has its own relaxations, and any other method is a single point on those of r²SCAN+rVV10. A film is a bulk cell, strained from its own composition's stress-free polar phase. The gap counts a defect's level. The nearest checks against measurements follow. The HSE06 gap, against a film of Hf0.5Zr0.5O2: 6% too high on 1 value (mark 10%). This met our marks."], "agreement": {"margin": 0.03, "all methods": {"on_each_pair's_order": {"agree": 5, "disagree": 0, "too_close_to_tell": 1}}, "r²SCAN against r²SCAN+rVV10": {"on_each_pair's_order": {"agree": 5, "disagree": 0, "too_close_to_tell": 1}, "mean_difference": 0.0625, "mean_absolute_difference_as_percent_of_the_mean_size": 1.5}, "PBEsol against r²SCAN+rVV10": {"on_each_pair's_order": {"agree": 5, "disagree": 0, "too_close_to_tell": 1}, "mean_difference": -0.468, "mean_absolute_difference_as_percent_of_the_mean_size": 11.1}, "LDA against r²SCAN+rVV10": {"on_each_pair's_order": {"agree": 5, "disagree": 0, "too_close_to_tell": 1}, "mean_difference": -0.507, "mean_absolute_difference_as_percent_of_the_mean_size": 12.0}}}, {"quantity": "the barrier to uniform reversal by the tetragonal structure, in meV per formula unit"}, {"quantity": "the barrier to uniform reversal across the cation planes, in meV per formula unit"}, {"quantity": "the barrier on the lowest free path found, in meV per formula unit"}, {"quantity": "the polarisation that reverses by the tetragonal structure, in μC/cm²", "methods_and_checks": ["DFT, from structures that the learned potential PET-MAD proposed. Each semilocal functional has its own relaxations, and any other method is a single point on those of r²SCAN+rVV10. A film is a bulk cell, strained from its own composition's stress-free polar phase. The nearest checks against measurements follow, for r²SCAN+rVV10. The polarisation by the tetragonal route, against spontaneous ones inferred from Y-doped HfO2 films: 12% off on 3 values (mark 20%). This met our marks. That polarisation, against √3 times the remanent one of (111) HfO2 films with Ce, Y or Zr: 2.1 times as large on 5 values (mark 20%); the changes are 46% off; 2 of 2 go the right way. This missed our marks. A remanent value counts only the part of a film that is polar and switches."], "agreement": {"margin": 0.3, "all methods": {"on_each_pair's_order": {"agree": 4, "disagree": 0, "too_close_to_tell": 2}}, "r²SCAN against r²SCAN+rVV10": {"on_each_pair's_order": {"agree": 4, "disagree": 0, "too_close_to_tell": 2}, "mean_difference": -1.88, "mean_absolute_difference_as_percent_of_the_mean_size": 4.0}, "PBEsol against r²SCAN+rVV10": {"on_each_pair's_order": {"agree": 5, "disagree": 0, "too_close_to_tell": 1}, "mean_difference": 0.475, "mean_absolute_difference_as_percent_of_the_mean_size": 1.0}, "LDA against r²SCAN+rVV10": {"on_each_pair's_order": {"agree": 5, "disagree": 0, "too_close_to_tell": 1}, "mean_difference": 2.75, "mean_absolute_difference_as_percent_of_the_mean_size": 5.8}}}, {"quantity": "the polarisation that reverses across the cation planes, in μC/cm²", "methods_and_checks": ["DFT, from structures that the learned potential PET-MAD proposed. Each semilocal functional has its own relaxations, and any other method is a single point on those of r²SCAN+rVV10. A film is a bulk cell, strained from its own composition's stress-free polar phase. The nearest checks against measurements follow, for r²SCAN+rVV10. The polarisation by the tetragonal route, against spontaneous ones inferred from Y-doped HfO2 films: 12% off on 3 values (mark 20%). This met our marks. That polarisation, against √3 times the remanent one of (111) HfO2 films with Ce, Y or Zr: 2.1 times as large on 5 values (mark 20%); the changes are 46% off; 2 of 2 go the right way. This missed our marks. A remanent value counts only the part of a film that is polar and switches."], "agreement": {"margin": 0.3, "all methods": {"on_each_pair's_order": {"agree": 5, "disagree": 0, "too_close_to_tell": 1}}, "r²SCAN against r²SCAN+rVV10": {"on_each_pair's_order": {"agree": 5, "disagree": 0, "too_close_to_tell": 1}, "mean_difference": 1.4, "mean_absolute_difference_as_percent_of_the_mean_size": 2.1}, "PBEsol against r²SCAN+rVV10": {"on_each_pair's_order": {"agree": 5, "disagree": 0, "too_close_to_tell": 1}, "mean_difference": -0.275, "mean_absolute_difference_as_percent_of_the_mean_size": 0.4}, "LDA against r²SCAN+rVV10": {"on_each_pair's_order": {"agree": 5, "disagree": 0, "too_close_to_tell": 1}, "mean_difference": -0.65, "mean_absolute_difference_as_percent_of_the_mean_size": 1.0}}}]}